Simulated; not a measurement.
{"molecule": "SnCl(NMe2)", "what": "The cross section and rate for the ionisation of chloro(dimethylamido)tin by electrons, with its polarisability, in the gas", "formula": "C2H6ClNSn", "ligands": {"NMe2": "dimethylamido"}, "about": "Each species is calculated as one molecule in vacuum, in its lowest form found. Molecules are chosen to fill series, and some have never been made.", "series": ["The ions of MCl(NMe2), in the gas", "The ions of Sn(NMe2)X, in the gas", "The ions of SnClX, in the gas", "The ions of SnClₙ(NMe2), in the gas", "The ions of SnCl₂₋ₙ(NMe2)ₙ, in the gas", "The ions of SnCl(NMe2)ₙ, in the gas"], "method": {"structure": "The lowest form found of the neutral, a singlet, from starts that the learned potential OrbMol-v2 proposed. It was relaxed in ωB97X-D3(BJ), in PySCF.", "cross_section": "The binary-encounter-Bethe (BEB) model of Kim and Rudd (Phys. Rev. A 50, 3954), a formula with no fitted constant, on the binding and kinetic energies of Hartree–Fock orbitals from PySCF 2.15.1. Those are in def2-TZVP. The level with the largest share (97%) of the orbital that ωB97X-D3(BJ)'s ion lacks is moved to ωB97M-V's vertical ionisation energy, as is any that lies above that, and the others keep Hartree–Fock's energies, which are often too deep. The rates depend strongly on those levels, so they're rougher than the peak. It's the total over all the ions that a collision gives, but leaves out excitation followed by autoionisation. Orbitals of like energies are listed together. Atoms beyond Ne have that basis uncontracted, and SBKJC core potentials, after Huo and Kim (Chem. Phys. Lett. 319, 576). Ionisation from those cores is left out.", "on_G₀W₀'s_levels": "The same sum, on ωB97X-D3(BJ)'s orbitals in that basis, with their binding energies from PySCF's G₀W₀ (density-fitted, by analytic continuation), and with no level moved. Each estimates a band of the photoelectron spectrum, without spin–orbit coupling, though beyond about 20 eV a real band often breaks up into satellites. Levels that DFT puts deeper than 40 eV only keep DFT's energies, and are marked so. A level's make-up is Löwdin's, in the free atoms' orbitals.", "dipole_and_polarisability": "ωB97M-V without its VV10 term, in PySCF, with all electrons in x2c-TZVPPall and diffuse functions. The polarisability is the electronic part alone, from the dipole in small static fields."}, "checks_against_measurements": ["On 13 measured peak cross sections of main-group molecules (etchants, CO2 and halides of Si, Ga, Ge and Sn), BEB on Hartree–Fock's levels is off by a mean of 1.54 Å² (20.6%), and it misses the limits that were set beforehand (20% in values, 50% in their differences, and 85% of those with the right sign). Its mean signed error is -9.8%, and its largest is 3.71 Å². Its differences between related molecules are 38% off, and 10 of the 11 that are clearly not zero have the right sign. On those 13, BEB on G₀W₀'s levels is off by 22.7%, and misses the limits too. On 7 more (alcohols, oxides of nitrogen and C2H2), which are too few to judge, the two are off by 12.5% and 20.6%, or 16.1% and 19.5% with a rough value for SiMe4.", "The rates, and the cross sections away from the peak, aren't checked.", "On 240 measured photoelectron bands up to 20 eV, of 50 small closed-shell molecules with no metal (matched in order), G₀W₀ is off by a mean of 0.24 eV (1.6%) and at most 1.0 eV, which passes the limit of 3% that was set beforehand. On 58 measured first bands of closed shells, many with heavy atoms, G₀W₀ is off by a mean of 0.15 eV (1.3%) and at most 0.5 eV, which passes the limit of 3% that was set beforehand. Radicals' aren't checked.", "On 16 measured polarisabilities (of hydrides, halides, three metallocenes and OsO4), ωB97M-V is off by a mean of 0.31 Å³ (3.6%), which passes the limit of 6% that was set beforehand, as do its trends. It had no case like this one, so this counts as unchecked."], "vertical_ionisation_energy_eV": {"ωB97M-V": 8.43, "PBE0-D3(BJ)": 8.32, "r²SCAN-D4": 8.29, "B2GP-PLYP-D3(BJ)": 8.48, "CCSD(T)": 8.57}, "Hartree–Fock_orbitals_[binding_eV,kinetic_eV,electrons]": [[9.6, 18.5, 2], [9.6, 37.4, 2, "moved to the ionisation energy"], [12.0, 22.4, 4], [12.7, 31.0, 2], [14.1, 33.5, 2], [14.8, 27.6, 2], [15.3, 20.4, 2], [16.4, 33.9, 2], [16.9, 26.0, 2], [18.1, 25.9, 2], [22.9, 37.5, 2], [26.0, 37.0, 2], [28.4, 14.2, 2], [32.4, 46.2, 2], [306.1, 435.9, 4], [423.2, 601.9, 2]], "BEB_cross_section_Å²": {"10 eV": 0.365, "12 eV": 1.14, "15 eV": 2.96, "20 eV": 6.41, "30 eV": 11.1, "50 eV": 14.6, "70 eV": 15.1, "100 eV": 14.4, "200 eV": 11.1, "500 eV": 6.35, "1000 eV": 3.81}, "its_peak": {"eV": 68, "Å²": 15.1}, "BEB_rate_coefficient_for_Maxwellian_electrons_m³_per_s": {"kT = 2 eV": {"value": 6.2e-16, "with_the_methods'_highest_and_lowest_ionisation_energies": [5.9e-16, 6.5e-16]}, "kT = 3 eV": {"value": 4.2e-15, "with_the_methods'_highest_and_lowest_ionisation_energies": [4.1e-15, 4.4e-15]}, "kT = 5 eV": {"value": 2.4e-14, "with_the_methods'_highest_and_lowest_ionisation_energies": [2.4e-14, 2.5e-14]}, "kT = 10 eV": {"value": 1.1e-13, "with_the_methods'_highest_and_lowest_ionisation_energies": [1.1e-13, 1.2e-13]}}, "on_G₀W₀'s_levels": {"G₀W₀_levels_[binding_eV,kinetic_eV,electrons,make-up]": [[8.8, 37.8, 2, "65% N 2p"], [9.5, 20.9, 2, "33% Sn 5s, 26% Sn 5p"], [11.2, 22.4, 4, "90% Cl 3p"], [11.9, 31.7, 2, "37% Cl 3p, 25% N 2p"], [13.3, 33.7, 2, "51% C 2p, 32% H 1s"], [14.0, 28.2, 2, "59% C 2p, 38% H 1s"], [14.4, 20.5, 2, "27% C 2p, 26% Sn 5s"], [15.3, 35.0, 2, "47% C 2p, 29% N 2p"], [15.6, 26.3, 2, "52% C 2p, 25% H 1s"], [16.6, 25.5, 2, "29% C 2p, 27% N 2p"], [20.4, 38.1, 2, "29% H 1s, 22% C 2s"], [23.0, 38.2, 2, "47% C 2s, 31% H 1s"], [23.9, 14.3, 2, "87% Cl 3s"], [27.6, 46.9, 2, "44% N 2s, 25% C 2s"], [280.2, 435.5, 4, "99% C 1s", "DFT's"], [392.2, 601.4, 2, "100% N 1s", "DFT's"]], "BEB_cross_section_Å²": {"10 eV": 0.295, "12 eV": 1.22, "15 eV": 3.35, "20 eV": 7.23, "30 eV": 12.4, "50 eV": 16.0, "70 eV": 16.5, "100 eV": 15.6, "200 eV": 12.0, "500 eV": 6.81, "1000 eV": 4.08}, "its_peak": {"eV": 66, "Å²": 16.5}, "BEB_rate_coefficient_for_Maxwellian_electrons_m³_per_s": {"kT = 2 eV": 6.4e-16, "kT = 3 eV": 4.6e-15, "kT = 5 eV": 2.7e-14, "kT = 10 eV": 1.3e-13}, "agreement": "Its first level, at 8.77 eV, is 4% above ωB97M-V's vertical ionisation energy. Its peak is 9% above that on Hartree–Fock's levels, and its rate at kT = 3 eV is 8% above theirs."}, "in_ωB97M-V": {"dipole_moment_D": 3.12, "mean_polarisability_Å³": 13.9}, "atoms_in_ωB97X-D3(BJ)_Å": "Sn 0.000 0.000 0.000; Cl 0.900 -1.046 -1.936; C 1.361 2.339 -1.567; N 0.607 1.865 -0.425; C 0.274 2.926 0.507; H 0.791 3.094 -2.125; H 1.595 1.515 -2.240; H 2.303 2.805 -1.247; H 1.177 3.409 0.904; H -0.335 3.704 0.026; H -0.296 2.535 1.356", "run_times": ["ωB97X-D3(BJ) relaxations of a neutral species, with its vibrations, and its single points in four functionals and with spin–orbit coupling, and its ions at that structure, its Hartree–Fock orbitals and its dipole in small fields, in PySCF (11 atoms): 1,060 s on 8 vCPUs (Intel Xeon).", "ωB97X-D3(BJ) single points of a neutral and its cation, with the neutral's Hartree–Fock orbitals and G0W0 levels, in PySCF (11 atoms): 114 s on 4 vCPUs (Intel Xeon)."]}